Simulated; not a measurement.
{"formula": "YRhIn", "space_group": "P-62m", "property": "surface energy and work function", "of": {"face": "(1 0 -1 0)", "termination": "Y, with Rh at 0.48 Å beneath it as cut"}, "method": {"name": "r²SCAN on a slab", "program": "dft", "known_error": "In our r²SCAN tests, work functions were 0.2 eV too low on average and up to 0.7 (37 faces of 16 crystals), and five elements' mean surface energies within 21% of measurement; compounds' are untested."}, "notes": ["The surface stress is rough: in our test on one face of a metal, it went from 0.8 to 1.9 N/m with the mesh and the thickness.", "The cut breaks 13.6 Y–In (3.20 Å), 13.6 Y–Rh (3.00 Å) and 6.8 Rh–In (2.83 Å) bonds per nm², for the two new faces together.", "The slab is bare and stoichiometric. A learned potential (PET-OMat) chose its cut and starting positions, from which r²SCAN relaxed it. A reconstruction may have been missed, and no other thickness was tried.", "The remaining notes are on the crystal's structure and ground state.", "A real form can lie above another if it is made at high pressure or temperature. DFT can also misrank two forms, as r²SCAN puts rutile above anatase, and hcp Co above bcc."], "caution": "The crystal's structure or ground state is in some doubt; see the notes after the results.", "structure": {"cell": {"a": 7.484, "c": 3.921}, "sites": [["Y", "3f", 0.407, 0, 0], ["Rh", "1a", 0, 0, 0], ["Rh", "2d", "1/3", "2/3", 0.5], ["In", "3g", 0.7443, 0, 0.5]], "relaxed_in": "r²SCAN", "starting_structure": "a calculated one from the Materials Project", "slab": {"atoms": 18, "thickness_A": 13.0, "surface_cell": {"a": 3.92, "b": 7.48, "gamma": 90.0}}}, "values": {"surface_energy_J_per_m2": 1.36, "work_function_eV": 3.31, "tensile_surface_stress_averaged_over_directions_N_per_m": 0.9, "outer_atoms_move_out_from_slab_middle_A": {"Y": -0.24}}, "ground_state": {"method": "r²SCAN", "program": "dft", "energy_above_hull_meV_per_atom": 6, "magnetic_order": "none"}, "notes_on_the_results": {"notes": ["The remaining notes are on the crystal's structure and ground state.", "The crystal lies 6 meV per atom above another structure of this formula, one built by analogy with a form of LuRhIn, in space group Pnma."]}, "run_times": {"this_property": ["The learned potential PET-OMat, first guess at the structure, which DFT may not use (9 atoms): 9 s on 4 vCPUs (Intel Xeon).", "The learned potential PET-OMat, screening and relaxations of candidate slabs, 3 runs (at most 112 atoms): from 22 s (1 face) to 3.4 min (10 faces) on 16 vCPUs (AMD EPYC), summing to 4.6 min.", "r²SCAN relaxation in a fixed cell, 3 runs (cell with vacuum, 5 steps): from 33 s (18 atoms, 50 k-points) to 68 s (36 atoms, 25 k-points) on 16 vCPUs (AMD EPYC), summing to 2.2 min.", "r²SCAN single point, 3 runs (cell with vacuum): from 33 s (27 atoms, 64 k-points) to 71 s (36 atoms, 49 k-points) on 16 vCPUs (AMD EPYC), summing to 2.5 min.", "r²SCAN single point, 3 runs (9 atoms): from 33 s (1,088 k-points) to 2.8 min (1,120 k-points) on 4 vCPUs (AMD EPYC), summing to 4.9 min.", "Together these used 2.8 vCPU-hours.", "These runs were for 3 cuts of its faces together."]}}